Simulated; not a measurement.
{"formula": "Sn3(PO4)F3", "space_group": "R3", "property": "band gap", "method": {"name": "HSE06, without phonons or spin–orbit coupling, but for the values that name the coupling", "program": "dft", "known_error": "In our tests on crystals other than halides to which it gave 4 to 6 eV, HSE06 missed 14 measured band gaps by 0.4 eV on average, nearly always too narrow, and 28 edges of absorption by as much, either way."}, "notes": ["HSE06's band edges were sought on its k-mesh, at points where the ground state's bands lie at or near their edges, and where its own levels pointed to a narrower gap. So a place that symmetry doesn't fix is usually taken from those bands, and is only rough.", "The change that spin–orbit coupling makes to the gap is from HSE06 made self-consistent with it.", "Coordinates of k are in the reciprocal axes of the conventional cell."], "structure": {"cell": {"a": 11.956, "c": 4.64}, "sites": [["Sn", "9b", 0.0962, 0.5487, 0], ["P", "3a", 0, 0, 0.8362], ["O", "3a", 0, 0, 0.5008], ["O", "9b", 0.0554, 0.1405, 0.9357], ["F", "9b", 0.1316, 0.3967, 0.0546]], "relaxed_in": "r²SCAN", "starting_structure": "a calculated one from the Open Quantum Materials Database"}, "values": {"band_gap_eV": 4.88, "gap_type": "indirect", "valence_top_at": "zone-boundary point k = (0, 1, 0.5)", "conduction_bottom_at": "zone-boundary point k = (0.5, 0.5, 0)", "least_direct_gap_eV": 4.92, "least_direct_gap_at": "near k = (0.3, 0.67, 0.47)", "band_gap_with_spin_orbit_eV": 4.86, "gap_type_with_spin_orbit": "indirect, but nearly direct", "least_direct_gap_with_spin_orbit_eV": 4.87}, "measured": ["The measured optical gap is 4.31 eV, at room temperature, by diffuse reflectance, on a powder, taken here to be of the form with space group R3 (Hu et al., Inorganic Chemistry Frontiers, 2024).", "A measured optical gap includes the effect of vibrations, which usually narrow it, by as much as 1 eV in the widest gaps. The exciton's binding lowers it too, and only some calculations include that. It can lie above a calculated one where the gap is indirect or forbidden, or where it is read from a Tauc plot, which depends on the kind of transition that is assumed."], "ground_state": {"method": "r²SCAN", "program": "dft", "energy_above_hull_meV_per_atom": 0, "band_gap_eV": 4.28, "band_gap_with_spin_orbit_eV": 4.24, "magnetic_order": "none"}, "notes_on_the_results": {"notes": ["The remaining notes are on the crystal's structure and ground state.", "The crystal's relaxation began in space group P1 with 11 atoms in the primitive cell, and ended within 0.03 Å of the higher symmetry of space group R3."]}, "run_times": {"this_property": ["HSE06 single point with band energies, 2 runs (11 atoms, 36 k-points): 21 s (bands at 5 k-points) and 25 s (bands at 11 k-points) on 16 vCPUs (AMD EPYC).", "HSE06+SOC single point with band energies (11 atoms, 36 k-points, bands at 5 k-points): 2.8 min on 16 vCPUs (AMD EPYC).", "Together these used 56 vCPU-minutes."]}}